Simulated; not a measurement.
{"material": "amorphous Si₆₁La₃₉ oxide", "nominal_atomic_percent": {"La": 13.9, "O": 64.35, "Si": 21.75}, "how_its_cells_were_made": "The learned potential PET-MAD-S 1.6 cooled 6 melts of about 101 atoms (starting temperature 3700 to 4300 K) at 81 to 96 K/ps, with its pressure corrected to DFT's, to 45% of their starting temperature, and then to 300 K in a few ps. VASP, in r²SCAN+rVV10 without spin, then relaxed each glass's atoms and volume at 0 K. Springs kept the hot anions from pairing. So fast a quench leaves more disorder than a real glass has, and the composition may really crystallise or unmix.", "cell": "Number 6 of 6. One cell's values scatter about the glass's.", "atoms_in_the_cell": {"La": 14, "O": 65, "Si": 22}, "structure": {"method": "A learned potential's quench, last relaxed in r²SCAN+rVV10 by our DFT code.", "cubic_cell_side_angstrom": 11.16, "positions_angstrom": {"La": [[3.91, 6.03, 6.83], [2.63, 9.23, 7.97], [9.72, 8.42, 3.58], [8.56, 2.5, 8.24], [9.13, 3.25, 0.93], [7.39, 7.88, 0.38], [5.53, 2.09, 2.52], [0.12, 7.79, 0.16], [2.03, 2.17, 7.51], [4.2, 6.3, 1.42], [5.78, 0.33, 9.99], [1.88, 0.72, 0.06], [8.87, 2.91, 4.46], [5.83, 8.54, 4.16]], "O": [[10.56, 1.16, 0.39], [8.17, 1.28, 2.46], [9.81, 0.06, 9.28], [8.14, 1.51, 10.48], [9.29, 7.33, 9.96], [7.66, 9.69, 2.79], [3.33, 8.26, 5.8], [8.77, 9.08, 8.07], [3.52, 1.38, 4.14], [9.46, 7.65, 1.53], [6.6, 2.97, 7.43], [1.75, 6.98, 7.8], [2.58, 4.5, 8.14], [4.99, 8.52, 0.85], [1.1, 7.63, 4.4], [1.26, 0.31, 8.84], [10.64, 3.17, 2.96], [2.11, 3.19, 2.8], [9.52, 6.72, 7.29], [3.55, 1.87, 9.38], [0.07, 4.79, 7.59], [4.62, 4.45, 3.0], [2.25, 5.37, 5.33], [11.0, 10.35, 7.03], [4.57, 7.8, 8.29], [3.71, 10.05, 10.07], [0.93, 5.53, 2.99], [0.9, 2.87, 9.77], [6.05, 5.88, 11.0], [5.42, 3.54, 9.99], [6.62, 2.1, 4.83], [8.65, 10.44, 0.54], [8.06, 7.04, 4.3], [7.15, 7.06, 8.44], [2.6, 7.83, 0.19], [3.58, 7.82, 3.24], [6.42, 9.27, 9.62], [4.11, 1.98, 0.63], [8.64, 10.23, 5.8], [7.37, 0.28, 7.94], [2.12, 9.91, 4.09], [0.42, 9.18, 9.43], [0.22, 9.57, 2.15], [2.97, 4.16, 10.95], [4.93, 3.93, 5.64], [5.04, 10.58, 4.77], [8.8, 5.03, 2.49], [9.76, 1.42, 6.19], [10.77, 10.67, 4.42], [1.3, 2.24, 5.25], [6.73, 3.55, 1.06], [5.23, 6.36, 4.92], [6.51, 6.68, 2.37], [6.97, 4.63, 4.09], [1.26, 0.86, 2.86], [0.53, 4.21, 0.86], [4.62, 1.53, 6.49], [8.05, 4.22, 10.08], [6.45, 9.13, 6.95], [2.83, 11.07, 6.47], [9.02, 4.18, 6.45], [2.86, 10.28, 1.26], [0.94, 5.59, 9.93], [10.7, 5.73, 5.16], [6.25, 0.15, 1.16]], "Si": [[0.75, 4.0, 2.48], [4.01, 2.94, 10.49], [5.79, 2.59, 6.12], [5.36, 4.87, 4.35], [6.6, 4.37, 10.8], [1.34, 4.14, 10.6], [8.75, 7.5, 8.47], [7.7, 11.0, 1.83], [0.86, 10.51, 3.27], [3.57, 9.16, 0.34], [3.98, 0.39, 5.45], [7.66, 5.89, 3.22], [2.6, 8.38, 4.37], [1.34, 5.54, 8.31], [9.35, 0.47, 10.79], [10.09, 11.04, 5.86], [1.99, 1.95, 3.87], [10.06, 5.36, 6.62], [7.78, 10.07, 7.22], [1.04, 6.0, 4.56], [6.08, 8.3, 8.38], [11.13, 10.52, 8.66]]}}, "density": {"method": "The volume that VASP's r²SCAN+rVV10 gave after the learned potential's quench.", "known_error": "It was 4% from the measured density (root mean square) in 45 oxide glasses and dense films.", "g_per_cm3": 4.3}, "thermal_conductivity": {"method": "Calculated by the harmonic theory of Allen and Feldman, in r²SCAN+rVV10 without spin, by our plane-wave PAW DFT code. That relaxed the cell's atoms again at its volume, to 0.003 eV/Å, and found its force constants by perturbation theory, at 500 eV and Γ. They were interpolated to 4×4×4 wavevectors, with the long-ranged forces of the Born charges. A mode's diffusivity sums its couplings to the others by the heat flux, and we gave that sum's delta function a Gaussian's standard deviation of 1.2 meV, which is four spacings of the lower half of the modes. The modes have Bose–Einstein statistics, and the structure is frozen at every temperature. Anharmonicity, the long free paths of sound waves, any electrons' heat and a film's interfaces are left out.", "known_error": "It usually reads low, and it failed its check on films. For about 55 bulk oxide glasses at room temperature, it gave a median 0.8 of the measured value, and 0.65 to 1.1 for eight in ten. About a quarter of those were measured as diffusivities, which we multiplied by our own heat capacities. For 19 oxide and nitride films the median was 0.8 too, but that range was 0.5 to 1.6, and it predicted the changes between one laboratory's films no better than assuming none. In–Zn and In–Ga–Zn oxides read 0.45 to 0.75, and no oxide of Hf or Zr could be checked. Other temperatures are nearly unchecked, and the cold values can be much lower still, as Si₃N₄'s was at 100 K.", "at_300_k_w_per_m_k": 0.639, "along_x_y_and_z_at_300_k_w_per_m_k": [0.65, 0.627, 0.639], "by_temperature_w_per_m_k": {"100 K": 0.349, "150 K": 0.463, "200 K": 0.541, "250 K": 0.597, "300 K": 0.639, "400 K": 0.695, "500 K": 0.73, "600 K": 0.753}}, "dielectric_response": {"method": "Perturbation theory in r²SCAN+rVV10 by our DFT code, on a shifted 2×2×2 mesh, with the ions' part from the harmonic modes at Γ. One soft mode can dominate that part in a cell.", "known_error": "These weren't themselves checked against measurements. In 356 oxide cells both constants were a median 2% above those of a method in VASP, whose static constant erred by about 25% against measured oxides. That one was 1.6 to 1.8 times too high for five of nine films with much La or Zr, and only 0.4 to 0.6 of the four highest measured constants, those of Nb₂O₅, SrTa₂O₆, LaLuO₃ and a bismuth borate.", "electronic_dielectric_constant": 3.12, "static_dielectric_constant": 11.6, "mean_born_charges_e": {"La": 4.01, "O": -1.96, "Si": 3.24}}, "run_times": ["r²SCAN+rVV10 relaxation, perturbation theory with a field and Allen–Feldman sums in our DFT code (101 atoms): 558 s on 16 vCPUs (AMD EPYC)."]}